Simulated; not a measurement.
{"formula": "MgCo2Al3", "space_group": "P4/mmm", "property": "magnetic moments under pressure", "method": {"name": "r²SCAN, from cells of slightly less and more volume with the shape and atoms relaxed, at 0 K", "program": "dft", "known_error": "In our tests of r²SCAN on three strongly magnetic metals, the net moment's fall with pressure was within 12% of the measured one in two of them, but three times too small in YFe₂, and in 29 crystals whose d ln m/d ln V was 1 or more, another meta-GGA found no magnetic order in half, and typically differed by a factor of two in the rest."}, "notes": ["The remaining notes are on the crystal's structure and ground state.", "r²SCAN puts the magnetic metals Cr, Fe and Co too low in energy beside many of their compounds, so one that has been made can seem unstable, most of all where that element is among its competing phases.", "r²SCAN can give a metal moments that are too large, or that the real one lacks, and can choose the wrong order."], "values": {"log_moment_slope_with_log_volume": 1.16, "hydrostatic_bulk_modulus_GPa": 103}, "structure": {"cell": {"a": 2.892, "c": 9.863}, "sites": [["Mg", "1a", 0, 0, 0], ["Co", "2g", 0, 0, 0.3539], ["Al", "1d", 0.5, 0.5, 0.5], ["Al", "2h", 0.5, 0.5, 0.2215]], "relaxed_in": "r²SCAN", "starting_structure": "a calculated one from the Alexandria database"}, "ground_state": {"method": "r²SCAN", "program": "dft", "energy_above_hull_meV_per_atom": 77, "magnetic_order": "ferromagnetic"}, "notes_on_the_results": {"notes": ["With 2% less and more volume (steps of 0.02 in ln V), and the shape and atoms relaxed, in the same magnetic order, the pressure changes by +2.11 and −2.00 GPa, which is a bulk modulus of 103 GPa. Each 1% of volume changes a by 0.18% and c by 0.64%.", "The integral of the spin density's size, which is 0.36 μB per atom, changes by −2.42% when squeezed and by +2.23% when stretched, so d ln m/d ln V is 1.16. The net moment changes by −0.034 and +0.028 μB per formula unit."]}, "run_times": {"this_property": ["r²SCAN relaxation in a fixed cell, 7 runs (6 atoms, 1,152 k-points, spin-polarised): from 8 s (3 steps) to 18 s (4 steps) on 16 vCPUs, summing to 93 s."]}}